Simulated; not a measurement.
{"material": "amorphous Ge₃₉P₅Te₅₆", "family": "selector and phase-change alloys", "design": {"base": "Te", "second": "Ge", "second_percent": 39, "third": "P", "third_percent": 5, "fourth": null, "fourth_percent": 0}, "nominal_atomic_percent": {"Ge": 39.0, "P": 5.0, "Te": 56.0}, "method": "One cell of this glass, which learned potentials quenched from the melt and DFT then relaxed. One cell's values scatter about the glass's. The melts were cooled under a load, which was chosen to bring six trial glasses near their measured densities. So fast a quench leaves more disorder than a real glass has, and the composition may really crystallise or unmix. VASP then calculated the cells in r²SCAN+rVV10 at one k-point, without spin. A cell counts as relaxed if no force is over 0.15 eV/Å. A learned potential proposes how the ions follow a strain or a field, and directions in which it slides are pinned. That can leave one cell's modulus a fifth too high. The moduli are Voigt's averages, an upper bound. Neighbours are counted within 0.4 Å of the sum of their covalent radii but not across four-membered rings, and their means are over the atoms. The mean bond length averages each kind of bond's median. The formation energy is from the elements' crystals and molecules, whose runs had their own cutoff and k-meshes, with no correction. The electrons' responses are plain r²SCAN's. The spectrum is of independent electrons on a finer mesh, with the empty bands raised by HSE06's shift. Tauc's line is fitted where α is 100,000 to 400,000 per cm. The index is at 1550 nm, from that spectrum alone. The index leaves out the defects' absorption, below the Tauc gap or under 0.25 eV in r²SCAN. A nearly gapless cell's index can be a fifth from the others'.", "check_against_measurements": {"summary": "Against measurements on chalcogenide films and glasses, this method's mean error, and its root-mean-square error in a change, were: density 3% low and 4% (32 cases, and 1 with no value); Young's modulus 14% low and 20% (32 cases); index 7% high and 11% (18 cases); dielectric constant κ 4% high and 24% (8 cases, and 2 with no value); Tauc gap 22% low and 29% (27 cases). Over amorphous materials of all sorts, they were 1% high and 2% for 50 bond lengths, and 1% high and 13% for 53 coordination numbers. Between like materials the Tauc gap did no better than predicting no change. There were too few cases to judge dielectric constant κ. No formation energy or thermal conductivity was compared.", "properties": {"density": {"bar": "met", "least_change_taken_as_resolved": "10%"}, "Young's modulus": {"bar": "missed, with an error in a change of 20%, against a bar of 13% and 44% for predicting no change", "least_change_taken_as_resolved": "22%"}, "refractive index": {"bar": "missed, with an error in a change of 11%, against a bar of 3.5% and 22% for predicting no change", "least_change_taken_as_resolved": "13%"}, "mean bond length": {"bar": "missed, with an error in a change of 2.7% among films, against a bar of 2% and 22% for predicting no change", "least_change_taken_as_resolved": "4%"}, "mean coordination number": {"bar": "missed, with an error in a change of 13% (15% among films), against a bar of 10% and 69% for predicting no change", "least_change_taken_as_resolved": "17%"}}, "failed": {"Tauc gap, between like materials": "an error in a change of 29%, against a bar of 9% and 24% for predicting no change"}}, "atoms_in_the_cell": {"Ge": 39, "P": 6, "Te": 56}, "density_g_per_cm3": 5.367, "youngs_modulus_gpa": 27.909, "mean_coordination": 2.891, "mean_bond_length_angstrom": 2.668, "formation_energy_ev_per_atom": 0.075, "bulk_modulus_gpa": 22.691, "shear_modulus_gpa": 10.775, "failures": [], "structure_from_the_learned_potential": {"cubic_cell_side_angstrom": 14.551, "positions_angstrom": {"Ge": [[6.219, 0.116, 6.457], [5.358, 12.352, 0.09], [0.363, 9.366, 4.974], [9.805, 5.321, 2.823], [2.98, 5.037, 0.882], [11.087, 3.053, 5.835], [10.495, 8.025, 11.129], [5.334, 13.576, 3.24], [0.405, 13.44, 2.583], [9.884, 0.019, 13.111], [9.957, 7.37, 0.207], [1.717, 7.812, 12.069], [13.489, 5.984, 4.125], [9.421, 3.028, 10.792], [2.036, 13.975, 13.486], [12.888, 7.48, 11.591], [4.059, 4.383, 5.736], [6.288, 11.312, 6.202], [4.223, 7.912, 8.057], [1.948, 10.16, 0.824], [7.056, 3.708, 10.414], [11.684, 9.818, 4.535], [6.744, 5.304, 14.536], [7.892, 9.658, 8.898], [10.31, 9.765, 7.494], [13.999, 11.29, 7.827], [3.143, 1.988, 10.545], [4.662, 4.527, 8.165], [7.402, 3.385, 4.786], [14.091, 0.235, 13.397], [4.27, 10.788, 10.104], [0.192, 14.087, 9.753], [8.484, 10.99, 0.584], [11.174, 4.525, 9.793], [2.739, 5.988, 4.291], [3.631, 5.871, 11.833], [8.438, 11.683, 4.797], [14.287, 1.3, 3.062], [12.184, 13.098, 5.381]], "P": [[2.974, 12.341, 0.431], [13.433, 10.536, 10.055], [2.815, 13.682, 2.183], [12.681, 9.677, 6.659], [3.958, 7.645, 3.02], [3.184, 7.35, 0.952]], "Te": [[5.482, 3.681, 12.449], [4.244, 12.836, 5.658], [10.736, 5.742, 5.288], [14.491, 1.67, 11.205], [5.086, 2.053, 4.746], [14.212, 11.588, 0.899], [0.439, 12.332, 4.949], [6.634, 5.813, 5.003], [6.506, 12.028, 8.755], [9.738, 12.414, 7.042], [3.76, 13.915, 11.514], [0.126, 8.339, 9.791], [2.474, 4.896, 9.545], [5.817, 8.787, 6.075], [0.707, 11.924, 11.139], [0.94, 6.836, 6.031], [11.773, 0.947, 4.129], [12.547, 3.142, 8.042], [6.915, 11.216, 12.872], [1.925, 4.282, 13.233], [11.709, 5.569, 1.083], [1.42, 0.848, 5.918], [13.528, 2.088, 0.6], [5.735, 8.501, 10.287], [1.281, 4.466, 2.737], [10.948, 9.691, 14.352], [8.952, 6.43, 12.516], [8.242, 13.875, 11.204], [13.321, 8.455, 2.966], [1.501, 3.517, 6.466], [5.554, 2.051, 8.959], [14.172, 8.141, 13.739], [2.622, 10.096, 8.115], [3.071, 1.182, 0.708], [12.957, 4.895, 11.652], [12.711, 13.603, 8.24], [6.098, 0.322, 0.456], [6.975, 5.647, 8.684], [5.286, 7.562, 14.167], [8.074, 7.146, 2.065], [12.069, 13.197, 12.737], [2.722, 9.82, 3.618], [8.75, 2.969, 2.593], [2.445, 14.545, 8.453], [9.407, 8.7, 5.109], [10.439, 6.85, 8.776], [9.977, 0.826, 9.6], [11.171, 11.916, 3.114], [8.853, 13.794, 0.858], [9.941, 2.632, 13.293], [5.95, 11.082, 2.309], [5.195, 4.024, 1.708], [3.066, 9.991, 12.593], [7.826, 14.267, 4.249], [9.568, 10.433, 10.908], [8.732, 2.409, 6.824]]}}, "structure_relaxed_by_dft": {"cubic_cell_side_angstrom": 14.651, "positions_angstrom": {"Ge": [[6.113, 0.006, 6.412], [5.292, 12.453, 14.572], [0.368, 9.576, 5.059], [9.901, 5.19, 2.799], [3.014, 5.112, 0.906], [11.131, 2.845, 5.999], [10.486, 8.036, 11.258], [5.447, 13.492, 3.117], [0.284, 13.679, 2.487], [9.987, 14.639, 13.098], [10.105, 7.326, 0.256], [1.645, 7.857, 12.335], [13.839, 6.023, 4.373], [9.406, 3.115, 10.895], [2.037, 14.191, 13.661], [12.916, 7.612, 11.676], [3.763, 4.188, 5.725], [6.248, 11.479, 6.464], [4.431, 7.671, 7.934], [1.789, 10.369, 0.793], [7.179, 4.181, 10.358], [11.74, 9.801, 4.735], [6.775, 5.458, 0.039], [7.87, 9.658, 9.015], [10.452, 9.983, 7.718], [14.303, 11.382, 7.869], [3.294, 2.126, 10.639], [4.81, 4.367, 8.005], [7.385, 3.3, 4.801], [14.216, 0.313, 13.374], [4.321, 10.204, 10.264], [0.374, 14.299, 9.776], [8.488, 11.097, 0.371], [11.203, 4.578, 9.943], [2.751, 6.029, 4.265], [3.723, 5.986, 11.944], [8.567, 11.752, 5.033], [14.394, 1.479, 3.006], [12.099, 13.312, 5.468]], "P": [[2.92, 12.545, 0.531], [13.689, 10.673, 10.137], [2.701, 13.827, 2.278], [12.737, 9.804, 6.848], [3.929, 7.723, 2.999], [3.148, 7.425, 0.946]], "Te": [[5.63, 4.017, 12.506], [4.164, 12.833, 5.582], [10.881, 5.376, 5.236], [0.065, 1.815, 11.237], [5.026, 1.994, 4.698], [14.188, 11.818, 0.807], [0.075, 12.409, 4.763], [6.65, 5.775, 4.983], [6.143, 11.89, 9.143], [9.733, 12.585, 7.293], [3.865, 14.215, 11.79], [0.191, 8.408, 9.96], [2.792, 5.108, 9.519], [5.941, 8.964, 6.079], [0.912, 12.1, 11.119], [1.169, 6.946, 6.146], [11.819, 1.095, 4.045], [12.64, 3.253, 8.113], [6.985, 11.3, 12.782], [2.064, 4.22, 13.349], [11.78, 5.432, 1.024], [1.833, 0.788, 6.041], [13.511, 2.082, 0.52], [5.886, 8.048, 10.299], [1.152, 4.603, 2.674], [11.28, 9.62, 14.645], [8.882, 6.52, 12.712], [8.355, 14.01, 11.132], [13.426, 8.441, 3.112], [1.277, 3.422, 6.445], [5.815, 2.146, 9.188], [13.88, 8.292, 14.001], [2.694, 9.832, 8.268], [2.997, 1.269, 0.852], [13.02, 5.008, 11.766], [12.992, 13.752, 8.298], [6.157, 0.293, 0.498], [7.084, 5.687, 7.885], [5.263, 7.674, 14.292], [8.347, 7.219, 2.22], [12.239, 13.398, 12.51], [2.698, 9.935, 3.507], [8.604, 2.969, 2.505], [2.753, 0.096, 8.626], [9.43, 8.823, 5.456], [10.454, 6.865, 8.904], [10.123, 0.947, 9.656], [10.963, 11.925, 3.332], [8.886, 13.847, 0.769], [9.96, 2.594, 13.393], [6.222, 11.035, 2.025], [5.231, 4.11, 1.77], [3.057, 10.075, 12.715], [7.769, 14.321, 4.252], [9.558, 10.457, 11.058], [8.709, 2.282, 6.877]]}}, "run_times": ["melt and quench on a learned NEP in LAMMPS, and an anneal on PET-MAD-S 1.6, 6 runs (99 to 101 atoms): 1,018 to 1,344 s each on 4 vCPUs (AMD EPYC).", "r²SCAN+rVV10 relaxation in VASP, 6 runs (99 to 101 atoms): 855 to 1,758 s each on 16 vCPUs (AMD EPYC, Intel Xeon).", "r²SCAN response to a field in VASP, with no result, 2 runs: 81 to 95 s each on 16 vCPUs (AMD EPYC).", "r²SCAN+rVV10 elastic constants in VASP, 6 runs (99 to 101 atoms): 696 to 1,413 s each on 16 vCPUs (AMD EPYC, Intel Xeon).", "HSE06 levels in VASP, 4 runs (99 to 101 atoms): 181 to 227 s each on 16 vCPUs (AMD EPYC, Intel Xeon).", "r²SCAN optical spectrum in VASP, 4 runs (99 to 101 atoms): 650 to 889 s each on 16 vCPUs (AMD EPYC).", "r²SCAN response to a field in VASP, 2 runs (99 to 101 atoms): 2,180 to 3,049 s each on 16 vCPUs (AMD EPYC).", "r²SCAN+rVV10 force constants in VASP, 2 runs (99 to 101 atoms): 584 to 593 s each on 16 vCPUs (AMD EPYC)."]}